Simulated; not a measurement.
{"title": "A matched pair for the selective deposition of Mo: MoCl₅, with SiMe₂(nOct)(NMe₂) as the inhibitor, on Mo(110) and on SiO₂", "precursor": "MoCl₅ [molybdenum pentachloride]", "inhibitor": "SiMe₂(nOct)(NMe₂) [(dimethylamino)dimethyl(octyl)silane]", "co-reactant": "H₂ [hydrogen]", "series": ["Selective deposition: MoCl₅ [molybdenum pentachloride], after each inhibitor, on two surfaces. The first is bare Mo(110), and the second is amorphous SiO₂ with 4.1 OH per nm²"], "method": "Plane-wave PAW DFT, on periodic slabs. Learned potentials quenched any glass and proposed the poses and paths, and r²SCAN+rVV10 refined the lowest, so it gives the structures, bond lengths and charges. The other functionals' energies are single points on those structures, with hybrids only where the slab has a gap. A lower pose or path may exist, and only a few sorts of first reaction were searched. On a layer those were up to three sorts at what is left of the surface, and one attack on the inhibitor.", "known_errors": "Such calculations failed our test of whether they predict a measured selectivity. A kinetic rule, which we fixed beforehand, turned their energies into a call of growth on one surface, on the other, or with no selectivity. It was right for 22 of 50 published cases (44%), where always saying “no selectivity” is right for 25. Of the 25 selective cases it got 6 and had 3 backwards, and it called 9 of the other 25 selective. Where all the functionals agreed it was right for 19 of 38. On 24 further cases it got 11, as does that same guess. This tests the slabs, the energies and that rule together, and says nothing of any one energy's accuracy. The simpler comparisons of rates that are given here weren't tested themselves, and neither they nor the methods' agreement should be read as a forecast of whether or where a film grows. Each surface is one small, ideal patch, which is taken to stay as it is. A rate is that of the most reactive site that was found, however scarce, so a face with few such sites can seem as reactive as one with many. Steps, grain boundaries, dirt, later reactions, the precursor's decomposition in the gas and the growth of nuclei are left out, so a ratio of first steps' rates isn't a film's selectivity. This method's transition states missed our check against measurements: r²SCAN+rVV10 put 18 of 19, mostly of small molecules on silicon and metals, lower against the gas than experiments do, and was off by 0.38 eV on average (76% of their mean size, or 3.7 decades in a rate at 250 °C), and rev-vdW-DF2 by 0.30 eV (59%). A second check judged r²SCAN+rVV10's mean errors by pass marks that we fixed beforehand. Its measurements are mostly of small molecules, and its desorptions mostly of weakly bound ones, near 200 K. The 55 free-energy barriers to desorption from metals were 22% off, mostly too high, which passes, but is no better than guessing one value for all (rev-vdW-DF2 was 30% off, mostly too low, and misses). Without Au and Ag r²SCAN+rVV10's error is 32%, which would miss. The 31 on bare oxides and graphite were 18% off, which passes (rev-vdW-DF2 was 29% off, and misses). The 20 prefactors of desorption were 1.5 decades off, mostly too high, which only just passes, but is no better than guessing one value for all. The 16 free-energy barriers to a first reaction on metals were 26% off, mostly too low, which misses (rev-vdW-DF2 was 26% off, mostly too low, and misses). The 14 free-energy barriers to a layer's decomposition on metals were 51% off, mostly too high, which misses, and is no better than guessing one value for all (rev-vdW-DF2 was 50% off, and misses). The worst was four times too high, in a perfect layer that left its fragments no free site, and 3 more layers gave no value. The 10 chances that a precursor reacts at a collision were 4.2 decades off, too high in 8, which misses, and is no better than guessing one value for all (rev-vdW-DF2 was 4.0 decades off, too high in 8, and misses). About half of those references are our estimates from the dose that saturates a face, whereas the calculation is for its best site. The 12 chances that H₂ or CH₄ reacts at a collision with a metal were 1.6 decades off, too high in 12, which passes (rev-vdW-DF2 was 1.0 decades off, too high in 10, and passes). The 43 full layers' densities were 27% off, which misses. On metals the outcome was right for 42 of 43 molecules that react on heating, and 18 of 27 that leave whole, which misses. Another 5 of its slowest cases hadn't ended. No rate was checked for a precursor of Mo, Ru or Hf, on a native oxide, or for any precursor on a layer. The SiO₂ slab isn't in its lowest form. The values here count from the slab as it was prepared, unless they say otherwise.", "definitions": "Energies are electronic ones, in eV, with no zero-point term. A binding energy, a top and a reaction energy count from the surface and the molecule apart, and are negative where they lie lower. A reaction's top is its highest saddle, or what stands in for one, and its products may lie higher still. Its barrier is that top above the whole molecule's bound state, as it's given. No barrier was searched between that state and the gas or a path's start, so the desorption barrier is taken as the binding's size. A reaction's values are those of the site where its path was followed, and its product may lie lower at another. A table of the fastest reaction's rates takes each method's own fastest at each temperature. But on a layer each reaction's way in from the gas was followed too, and gives the top where it's the harder step. A layer's loss counts from the intact layer, with any co-reactant apart. It's that of one of the better-held molecules, so a weaker one may go sooner, and the last ones later. A method that has no value for it is given r²SCAN+rVV10's in the fates. Those and the uptakes are a freshly dosed layer's, before any co-reactant. A star marks what is bound to the surface, and ·H a molecule or ligand that has taken up a hydrogen.", "rates": {"about": "Rates are by transition-state theory, from each named method's energies on r²SCAN+rVV10's structures, with a value for each temperature. The spread is the range of the methods' logarithms. rev-vdW-DF2 and optB88-vdW are close kin, so their agreement shows little. Gases are ideal, with their translation, rigid rotation, symmetry number and spin. Calculated vibrations are r²SCAN+rVV10's harmonic ones, of the whole molecule and of the surface's light atoms that it engages. A small imaginary one counts as real, and any under 50 cm⁻¹ is raised to that. Vibrations from the clean face are r²SCAN+rVV10's harmonic ones for the same sort of state without the inhibitor, so they leave out any entropy that crowding takes. Estimated vibrations come from a rule of ours, which turns a gas's rigid motions into soft vibrations and is fitted to calculated ones, so their prefactors are only typical ones. On 919 calculated states, most of them outside that fit, it misses the free energy's thermal part by 12% on average (about 13-fold in a rate at 280 °C), and by far more with bulky ligands, so it's shifted to match a like calculated state where there is one. Every site is taken to cover 0.2 nm², to match the calculated one, to ignore its neighbours and to trap each molecule that strikes it while it's empty. Desorption follows from that by detailed balance. “At once” marks a constant over kT/h, about 10¹³ s⁻¹, where this theory fails and no spread is given. A reaction's rate is how fast an unreacted site is converted for good, if that were its only reaction. A product can fall back until its by-product leaves, or until a further step uses it up, which is assumed to take a second. Only the time that a site spends unreacted is counted, so a rate can exceed that step's. A reaction with no barrier, whose product lies below the bound molecule, is taken straight from the gas, with no wait as that molecule, so its rate is an upper limit. A layer's group that leaves as a molecule counts as lost only once it's in the gas. An H atom that splits off an arriving molecule on a metal is assumed not to return. The rate includes the wait for a molecule, so it can't exceed the collisions, and methods that all reach that limit may still differ on the barrier. Tunnelling, other conformers and a weakly bound molecule's free gliding are left out, so the spread isn't the whole error. These are single steps on an ideal face, and not rates of growth.", "celsius": [250, 400, 550], "pressures_Pa": {"precursor": 10, "inhibitor": 100, "co-reactant": 100}}, "surfaces": {"Mo(110)": {"is": "bare Mo(110)", "work_function_eV": {"r²SCAN+rVV10": 4.74}}, "SiO₂": {"is": "amorphous SiO₂ with 4.1 OH per nm²", "note": "This is one patch of 1.5 nm² of one glass, whose sites differ from each other and from other patches'. It has strained small rings, and hollows about 5 Å deep.", "slab's_band_edges_from_the_vacuum_eV": {"r²SCAN+rVV10": {"highest_filled": -8.15, "lowest_empty": -1.93}, "HSE06-D3(BJ)": {"highest_filled": -9.09, "lowest_empty": -1.75}}}}, "precursor_on_the_clean_surfaces": {"Mo(110)": {"cell": "1.12 nm², 64 atoms before the gas, 3×3 k-points and 510 eV", "doubts": ["Some of these results are doubtful; see the notes after them."], "whole_molecule": {"held_by": "4 bonds between its Mo and the face's Mo and 8 bonds between its Cl and the face's Mo", "shortest_distances_Å": {"its Mo to the face's Mo": 2.58, "its Cl to the face's Mo": 2.41}, "its_most_stretched_bond": "Mo–Cl, by 16%", "bader_charge_of_the_bound_molecule_e": -1.8, "binding_energy_eV": {"r²SCAN+rVV10": -6.78, "rev-vdW-DF2": -6.31, "optB88-vdW": -6.23, "spread": "0.55 eV (8%)"}, "vibrations": "calculated", "desorption": {"log10_prefactor_per_second_at_400_C": 17.4, "log10_rate_constant_per_second": {"r²SCAN+rVV10": [-46.6, -32.3, -23.3], "rev-vdW-DF2": [-42.0, -28.8, -20.4], "optB88-vdW": [-41.3, -28.2, -19.9], "spread": [5.3, 4.1, 3.4]}}}, "fastest_reaction_by_r²SCAN+rVV10_at_400_C": {"equation": "MoCl₅ → MoCl₄* + Cl*", "doubts": ["Some of these results are doubtful; see the notes after them."], "sort": "scission of its Mo–Cl bond", "bader_charge_of_the_gas's_atoms_at_its_end_e": -2.19, "reaction_energy_eV": {"r²SCAN+rVV10": -7.56, "rev-vdW-DF2": -6.98, "optB88-vdW": -6.85, "spread": "0.71 eV (9%)"}, "vibrations": "calculated", "notes_on_the_results": {"doubts": ["No barrier was found on the path to its product, so its rate is an upper limit."]}}, "notes_on_the_results": {"doubts": ["The search for poses also met a reacted state (MoCl₅ → MoCl₃* + Cl* + Cl*) at about -7.7 eV in r²SCAN+rVV10, below the bound molecule and every product on the surface that is given. No path to it is given, so the molecule may be held more firmly than these values and rates suggest."]}}, "SiO₂": {"cell": "1.45 nm², 101 atoms before the gas, 1×1 k-points and 540 eV", "whole_molecule": {"held_by": "1 bond between its Mo and the face's O and 1 hydrogen bond between its Cl and the face's H", "shortest_distances_Å": {"its Mo to the face's O": 2.28, "its Cl to the face's H": 2.11}, "bader_charge_of_the_bound_molecule_e": -0.04, "binding_energy_eV": {"r²SCAN+rVV10": -1.08, "rev-vdW-DF2": -0.9, "optB88-vdW": -1.18, "HSE06-D3(BJ)": -1.15, "spread": "0.28 eV (26%)"}, "vibrations": "calculated", "desorption": {"log10_prefactor_per_second_at_400_C": 17.6, "log10_rate_constant_per_second": {"r²SCAN+rVV10": [8.3, 10.4, 11.7], "rev-vdW-DF2": [10.0, 11.7, 12.8], "optB88-vdW": [7.4, 9.7, 11.1], "HSE06-D3(BJ)": [7.6, 9.9, 11.3], "spread": [2.6, 2.0, 1.7]}}}, "fastest_reaction_by_r²SCAN+rVV10_at_400_C": {"equation": "O–H* + MoCl₅ → O–MoCl₄* + HCl", "doubts": ["Some of these results are doubtful; see the notes after them."], "sort": "exchange of its Cl with the face's O–H", "lengths_at_its_top_Å": {"O–H, parting": 1.83, "H–Cl, forming": 1.31, "Mo–O, forming": 1.96}, "reaction_energy_with_the_by_product_in_the_gas_eV": {"r²SCAN+rVV10": -0.2, "rev-vdW-DF2": -0.15, "optB88-vdW": -0.4, "HSE06-D3(BJ)": -0.35, "spread": "0.25 eV (125%)"}, "the_same_with_the_product_settled_to_a_lower_form_which_the_rates_do_not_use_eV": {"r²SCAN+rVV10": -0.67, "rev-vdW-DF2": -0.5, "optB88-vdW": -0.65, "HSE06-D3(BJ)": -0.72, "spread": "0.22 eV (33%)"}, "desorption_barrier_of_the_by_product_eV": {"r²SCAN+rVV10": 0.34, "rev-vdW-DF2": 0.31, "optB88-vdW": 0.4, "HSE06-D3(BJ)": 0.37, "spread": "0.09 eV (26%)"}, "vibrations": "calculated", "log10_prefactor_per_second_at_400_C": 13.3, "notes_on_the_results": {"doubts": ["Another proposed path, which might be lower, came to nothing in DFT."]}}, "other_reactions": [{"equation": "MoCl₅ → MoCl₄* + Cl*", "no_result": "DFT followed it, but its top, its product or its rate was unsound, so its values are left out. As calculated it wasn't clearly faster than those that are given, though it might be."}]}}, "inhibitor_on_the_clean_surfaces": {"Mo(110)": {"cell": "1.54 nm², 88 atoms before the gas, 3×3 k-points and 510 eV", "doubts": ["Some of these results are doubtful; see the notes after them."], "whole_molecule": {"held_by": "1 bond between its N and the face's Mo", "shortest_distances_Å": {"its N to the face's Mo": 2.42}, "its_most_stretched_bond": "Si–N, by 5%", "bader_charge_of_the_bound_molecule_e": -0.24, "binding_energy_eV": {"r²SCAN+rVV10": -2.14, "rev-vdW-DF2": -1.81, "optB88-vdW": -2.0, "spread": "0.33 eV (15%)"}, "vibrations": "calculated", "desorption": {"log10_prefactor_per_second_at_400_C": 20.6, "log10_rate_constant_per_second": {"r²SCAN+rVV10": [0.0, 4.7, 7.5], "rev-vdW-DF2": [3.2, 7.1, 9.5], "optB88-vdW": [1.4, 5.7, 8.4], "spread": [3.2, 2.4, 2.0]}}}, "fastest_reaction_by_r²SCAN+rVV10_at_400_C": {"equation": "SiMe₂(nOct)(NMe₂) → C₁₂H₂₈NSi* + H*, by C–H scission", "doubts": ["Some of these results are doubtful; see the notes after them."], "sort": "scission of one of its C–H bonds", "lengths_at_its_top_Å": {"C–H, parting": 1.49}, "bader_charge_of_the_gas's_atoms_at_its_end_e": -1.18, "reaction_energy_eV": {"r²SCAN+rVV10": -2.93, "rev-vdW-DF2": -2.51, "optB88-vdW": -2.58, "spread": "0.42 eV (14%)"}, "vibrations": "calculated", "log10_prefactor_per_second_at_400_C": 12.6, "notes_on_the_results": {"doubts": ["On its path the molecule comes near its periodic image, so the values include that contact.", "Its reaction energy is that of a lower form of the product, to which no way was calculated."]}}, "other_reactions": [{"equation": "SiMe₂(nOct)(NMe₂) → SiMe₂(nOct)* + NMe₂*", "no_result": "DFT followed it, but its top, its product or its rate was unsound, so its values are left out. As calculated it wasn't clearly faster than those that are given, though it might be."}], "notes_on_the_results": {"doubts": ["The bound molecule comes within 2.5 Å of its periodic image, so its energy includes that contact."]}}, "SiO₂": {"cell": "2.90 nm², 202 atoms before the gas, 1×1 k-points and 540 eV", "doubts": ["Some of these results are doubtful; see the notes after them."], "whole_molecule": {"held_by": "1 hydrogen bond between its N and the face's H", "shortest_distances_Å": {"its N to the face's H": 1.51}, "its_most_stretched_bond": "Si–N, by 4%", "bader_charge_of_the_bound_molecule_e": 0.14, "binding_energy_eV": {"r²SCAN+rVV10": -1.35, "rev-vdW-DF2": -1.29, "optB88-vdW": -1.67, "HSE06-D3(BJ)": -1.47, "ωB97M-V": -1.33, "spread": "0.38 eV (28%)"}, "vibrations": "calculated", "desorption": {"log10_prefactor_per_second_at_400_C": 19.8, "log10_rate_constant_per_second": {"r²SCAN+rVV10": [7.7, 10.4, 12.1], "rev-vdW-DF2": [8.3, 10.9, 12.5], "optB88-vdW": [4.6, 8.1, 10.2], "HSE06-D3(BJ)": [6.5, 9.5, 11.4], "ωB97M-V": [7.9, 10.6, 12.2], "spread": [3.7, 2.8, 2.3]}}}, "fastest_reaction_by_r²SCAN+rVV10_at_400_C": {"equation": "O–H* + SiMe₂(nOct)(NMe₂) → O–SiMe₂(nOct)* + HNMe₂", "doubts": ["Its top is the highest structure on the lowest way through all that DFT's search calculated, and may be no true saddle.", "Some of these results are doubtful; see the notes after them."], "sort": "exchange of its NMe₂ with the face's O–H", "lengths_at_its_top_Å": {"O–H, parting": 1.89, "H–N, forming": 1.03, "Si–O, forming": 2.22}, "reaction_energy_with_the_by_product_in_the_gas_eV": {"r²SCAN+rVV10": -1.1, "rev-vdW-DF2": -1.0, "optB88-vdW": -1.26, "HSE06-D3(BJ)": -1.2, "ωB97M-V": -1.14, "spread": "0.26 eV (24%)"}, "the_same_with_the_product_settled_to_a_lower_form_which_the_rates_do_not_use_eV": {"r²SCAN+rVV10": -1.21, "rev-vdW-DF2": -1.09, "optB88-vdW": -1.4, "HSE06-D3(BJ)": -1.31, "ωB97M-V": -1.27, "spread": "0.31 eV (26%)"}, "desorption_barrier_of_the_by_product_eV": {"r²SCAN+rVV10": 0.51, "rev-vdW-DF2": 0.46, "optB88-vdW": 0.67, "HSE06-D3(BJ)": 0.49, "ωB97M-V": 0.55, "spread": "0.21 eV (41%)"}, "vibrations": "calculated", "log10_prefactor_per_second_at_400_C": 11.6, "notes_on_the_results": {"doubts": ["An approximate top stands in for its transition state, so its rate is rough."]}}, "notes_on_the_results": {"doubts": ["The bound molecule comes within 2.9 Å of its periodic image, so its energy includes that contact."]}}}, "inhibitor_layers": {"Mo(110)": {"form": "a layer of SiC₁₂H₂₈N from SiMe₂(nOct)(NMe₂), held by C–Mo and N–Mo bonds (SiMe₂(nOct)(NMe₂) → SiC₁₂H₂₈N* + ½ H₂)", "molecules_in_the_cell": 4, "molecules_per_nm2": 2.6, "height_Å": 10.4, "bonds_to_the_face": {"C–Mo": {"for_each_molecule": 3.0, "mean_Å": 2.4}, "Si–Mo": {"for_each_molecule": 0.5, "mean_Å": 3.15}, "N–Mo": {"for_each_molecule": 0.5, "mean_Å": 2.42}}, "share_of_the_face_hidden_from_above": 1.0, "widest_opening_from_above_Å": 0.0, "widest_opening_with_one_missing_Å": 1.0, "energy_of_adding_the_first_eV": {"r²SCAN+rVV10": -2.34, "rev-vdW-DF2": -2.08, "optB88-vdW": -2.17, "spread": "0.26 eV (11%)"}, "loss_by_heat": {"equation": "C₁₂H₂₈NSi* → CH₂* + C₁₁H₂₆NSi*", "doubts": ["Only the scission of one of each molecule's Si–C bonds was searched. Its other bonds may part far sooner.", "Some of these results are doubtful; see the notes after them."], "reaction_energy_eV": {"r²SCAN+rVV10": 0.23, "rev-vdW-DF2": 0.27, "optB88-vdW": 0.38, "spread": "0.15 eV (65%)"}, "vibrations": "estimated", "log10_rate_of_crossing_its_top_per_molecule_per_second": {"r²SCAN+rVV10": [4.5, 6.5, 7.8], "rev-vdW-DF2": [5.2, 7.0, 8.2], "optB88-vdW": [4.6, 6.6, 7.9], "spread": [0.7, 0.5, 0.4]}, "notes_on_the_results": {"doubts": ["By r²SCAN+rVV10 at 400 °C its product mostly falls back, so its rate of crossing is an upper limit on its decomposing by this path.", "Its top has no imaginary vibration among the atoms that were moved, so it's very flat, or needs more of the face to move.", "In C₁₂H₂₈NSi* → CH₂* + C₁₁H₂₆NSi* nothing was followed to the gas. Its products lie where the path ended, which may be far above their lowest places. So the molecule may decompose nearly as fast as it crosses that top."]}}, "loss_by_H₂": {"equation": "C₁₂H₂₈NSi* + H₂ → SiMe₂(nOct)(NMe₂) + H*", "doubts": ["Some of these results are doubtful; see the notes after them."], "reaction_energy_with_the_by_product_in_the_gas_eV": {"r²SCAN+rVV10": 0.53, "rev-vdW-DF2": 0.42, "optB88-vdW": 0.94, "spread": "0.52 eV (98%)"}, "vibrations": "calculated", "log10_rate_per_molecule_per_second": {"r²SCAN+rVV10": [-5.8, -3.7, -2.4], "rev-vdW-DF2": [-5.8, -3.7, -2.4], "optB88-vdW": [-5.7, -3.6, -2.3], "spread": [0.1, 0.1, 0.1]}, "notes_on_the_results": {"doubts": ["Its saddle is very loose, or another motion's.", "The layer is crowded, in that its weakest molecule gains 1.4 eV less than a lone one in r²SCAN+rVV10. Any one molecule's loss can relieve that, so a fast loss may only thin the layer."]}}}, "SiO₂": {"form": "a layer of SiC₁₀H₂₃ from SiMe₂(nOct)(NMe₂), held by Si–O bonds, in place of some of the face's H (SiMe₂(nOct)(NMe₂) + H* → SiC₁₀H₂₃* + C₂H₇N)", "molecules_in_the_cell": 4, "molecules_per_nm2": 2.8, "height_Å": 10.0, "bonds_to_the_face": {"Si–O": {"for_each_molecule": 1.0, "mean_Å": 1.67}}, "share_of_the_face_hidden_from_above": 0.99, "widest_opening_from_above_Å": 0.6, "widest_opening_with_one_missing_Å": 3.1, "face's_protons_left_in_the_cell": {"O–H": 2}, "energy_of_adding_the_first_eV": {"r²SCAN+rVV10": -1.47, "rev-vdW-DF2": -1.38, "optB88-vdW": -1.76, "HSE06-D3(BJ)": -1.64, "ωB97M-V": -1.55, "spread": "0.38 eV (26%)"}, "loss_by_heat": {"equation": "C₁₀H₂₃OSi* + H* → C₁₀H₂₄OSi", "doubts": ["Some of these results are doubtful; see the notes after them."], "reaction_energy_with_the_by_product_in_the_gas_eV": {"r²SCAN+rVV10": 3.26, "rev-vdW-DF2": 3.15, "optB88-vdW": 3.68, "HSE06-D3(BJ)": 3.35, "ωB97M-V": 3.38, "spread": "0.53 eV (16%)"}, "vibrations": "calculated", "log10_rate_per_molecule_per_second": {"r²SCAN+rVV10": [-10.2, -3.7, -0.6], "rev-vdW-DF2": [-9.2, -2.9, 0.0], "optB88-vdW": [-14.2, -6.6, -1.8], "HSE06-D3(BJ)": [-11.0, -4.3, -0.9], "ωB97M-V": [-11.4, -4.4, -0.7], "spread": [5.0, 3.7, 1.8]}, "notes_on_the_results": {"doubts": ["Its saddle is that of one stage of the reaction, and wasn't joined to the reactants and the product, so a higher one may lie on the way.", "The step C₁₀H₂₃OSi* + H* → C₁₀H₂₄OSi uses up a cell's 2 remaining acidic H, so by itself it can take at most 2 of its 4 molecules, and only thins the layer.", "The layer is crowded, in that its weakest molecule gains 0.5 eV less than a lone one in r²SCAN+rVV10. Any one molecule's loss can relieve that, so a fast loss may only thin the layer."]}}, "loss_by_H₂": {"equation": "C₁₀H₂₃Si* + H₂ → C₁₀H₂₄Si + H*", "doubts": ["Some of these results are doubtful; see the notes after them."], "reaction_energy_with_the_by_product_in_the_gas_eV": {"r²SCAN+rVV10": 1.95, "rev-vdW-DF2": 1.89, "optB88-vdW": 2.49, "HSE06-D3(BJ)": 1.96, "ωB97M-V": 2.16, "spread": "0.60 eV (31%)"}, "vibrations": "calculated", "log10_rate_per_molecule_per_second": {"r²SCAN+rVV10": [-20.1, -14.8, -11.5], "rev-vdW-DF2": [-19.5, -14.4, -11.1], "optB88-vdW": [-20.0, -14.8, -11.4], "HSE06-D3(BJ)": [-20.2, -15.0, -11.6], "ωB97M-V": [-21.1, -15.6, -12.2], "spread": [1.6, 1.2, 1.1]}, "notes_on_the_results": {"doubts": ["On its path the molecule comes near its periodic image, so the values include that contact.", "The layer is crowded, in that its weakest molecule gains 0.5 eV less than a lone one in r²SCAN+rVV10. Any one molecule's loss can relieve that, so a fast loss may only thin the layer."]}}}}, "precursor_on_a_full_layer": {"Mo(110)": {"note": "These take the layer as given, though r²SCAN+rVV10 doesn't show it to stay at 250 or 400 or 550 °C.", "cell": "1.54 nm², with 256 atoms in the slab and its layer, 2×2 k-points and a cutoff of 510 eV", "doubts": ["Some of these results are doubtful; see the notes after them."], "whole_molecule": {"held_by": "the charge that it has traded with the surface, with no bond or hydrogen bond, going by distances", "shortest_distances_Å": {"its Cl to an inhibitor's H": 2.46}, "height_of_its_Mo_above_the_undisturbed_layer's_highest_heavy_atom_Å": -1.2, "bader_charge_of_the_bound_molecule_e": -0.86, "binding_energy_eV": {"r²SCAN+rVV10": -2.42, "rev-vdW-DF2": -2.0, "optB88-vdW": -2.34, "spread": "0.42 eV (17%)"}, "vibrations": "estimated", "desorption": {"log10_prefactor_per_second_at_400_C": 16.8, "log10_rate_constant_per_second": {"r²SCAN+rVV10": [-5.1, -0.2, 2.9], "rev-vdW-DF2": [-1.0, 3.0, 5.5], "optB88-vdW": [-4.3, 0.4, 3.4], "spread": [4.1, 3.2, 2.6]}}}, "note_on_the_rates": "They take the molecule to wait as the bound ion, whose coverage isn't known. An empty site's rate, which is an upper limit, has a log10 of 4.1 at 400 °C in r²SCAN+rVV10.", "notes_on_the_results": {"doubts": ["The bound precursor is partly or wholly an ion, with no bond to the face or the layer. Such ions repel, so this binding holds only for about one to a cell, and doesn't show that they would fill the sites. No hybrid checked that transfer of charge, which semilocal functionals tend to overstate."]}}, "SiO₂": {"cell": "1.45 nm², with 233 atoms in the slab and its layer, 1×1 k-points and a cutoff of 540 eV", "not_searched": ["The clean face's reaction MoCl₅ → MoCl₄* + Cl* wasn't searched here."], "whole_molecule": {"held_by": "no bond or hydrogen bond, going by distances", "shortest_distances_Å": {"its Cl to an inhibitor's H": 2.8}, "height_of_its_Mo_above_the_undisturbed_layer's_highest_heavy_atom_Å": -4.9, "bader_charge_of_the_bound_molecule_e": -0.02, "binding_energy_eV": {"r²SCAN+rVV10": -0.83, "rev-vdW-DF2": -0.8, "optB88-vdW": -1.14, "HSE06-D3(BJ)": -0.98, "spread": "0.34 eV (41%)"}, "vibrations": "estimated", "desorption": {"log10_prefactor_per_second_at_400_C": 16.5, "log10_rate_constant_per_second": {"r²SCAN+rVV10": [9.9, 11.4, 12.3], "rev-vdW-DF2": [10.2, 11.6, 12.5], "optB88-vdW": [6.9, 9.1, 10.4], "HSE06-D3(BJ)": [8.5, 10.3, 11.4], "spread": [3.3, 2.5, 2.1]}}}, "fastest_reaction_by_r²SCAN+rVV10_at_400_C": {"equation": "O–[C₁₀H₂₃Si]* + MoCl₅ → O–MoCl₄* + [C₁₀H₂₃Si]Cl, where the inhibitor's group is in square brackets", "sort": "an attack across the Si–O bond that anchors the inhibitor", "lengths_at_its_top_Å": {"Si–O, parting": 2.06, "Si–Cl, forming": 2.49, "Mo–O, forming": 2.21}, "reaction_energy_with_the_by_product_in_the_gas_eV": {"r²SCAN+rVV10": 0.5, "rev-vdW-DF2": 0.61, "optB88-vdW": 0.92, "HSE06-D3(BJ)": 0.44, "spread": "0.48 eV (96%)"}, "desorption_barrier_of_the_by_product_eV": "The products lie under 0.1 eV higher apart than where the path ended, which may be a strained state.", "vibrations": "estimated", "log10_prefactor_per_second_at_400_C": 12.2}, "other_reactions": [{"equation": "O–H* + MoCl₅ → O–MoCl₄* + HCl", "doubts": ["Its way in between the inhibitors wasn't followed all the way from the gas, and may have a higher point.", "Some of these results are doubtful; see the notes after them."], "r²SCAN+rVV10": {"reaction_energy_with_the_by_product_in_the_gas_eV": 1.59}, "notes_on_the_results": {"doubts": ["Its saddle wasn't followed down to the reactants and the products."]}}]}}, "precursor_on_a_layer_with_one_molecule_missing": {"Mo(110)": {"note": "These take the layer as given, though r²SCAN+rVV10 doesn't show it to stay at 250 or 400 or 550 °C.", "cell": "1.54 nm², with 214 atoms in the slab and its layer, 2×2 k-points and a cutoff of 510 eV", "doubts": ["Some of these results are doubtful; see the notes after them."], "whole_molecule": {"held_by": "bonding of its Mo to the face's Mo and bonding of its Cl to the face's Mo", "shortest_distances_Å": {"its Mo to the face's Mo": 2.57}, "height_of_its_Mo_above_the_undisturbed_layer's_highest_heavy_atom_Å": -6.9, "bader_charge_of_the_bound_molecule_e": -2.38, "binding_energy_eV": {"r²SCAN+rVV10": -6.89, "rev-vdW-DF2": -6.35, "optB88-vdW": -6.38, "spread": "0.54 eV (8%)"}, "vibrations": "estimated", "desorption": {"log10_prefactor_per_second_at_400_C": 18.1, "log10_rate_constant_per_second": {"r²SCAN+rVV10": [-47.0, -32.5, -23.3], "rev-vdW-DF2": [-41.8, -28.4, -20.0], "optB88-vdW": [-42.1, -28.7, -20.2], "spread": [5.2, 4.1, 3.3]}}}, "reactions": "No further reaction was searched, since in the learned potential the precursor reacts freely with the face itself. The products of scission of its Mo–Cl bond didn't keep their bonds as DFT relaxed them.", "notes_on_the_results": {"doubts": ["The search moved inhibitors by up to 2.0 Å across the face, and the energies include that. No barrier to those moves was calculated, so the layer may block more than this shows."]}}, "SiO₂": {"cell": "1.45 nm², with 200 atoms in the slab and its layer, 1×1 k-points and a cutoff of 540 eV", "not_searched": ["The clean face's reaction MoCl₅ → MoCl₄* + Cl* wasn't searched here."], "whole_molecule": {"held_by": "no bond or hydrogen bond, going by distances", "shortest_distances_Å": {"its Cl to an inhibitor's H": 2.75}, "height_of_its_Mo_above_the_undisturbed_layer's_highest_heavy_atom_Å": -2.1, "bader_charge_of_the_bound_molecule_e": -0.04, "binding_energy_eV": {"r²SCAN+rVV10": -0.67, "rev-vdW-DF2": -0.61, "optB88-vdW": -0.89, "HSE06-D3(BJ)": -0.75, "spread": "0.28 eV (42%)"}, "vibrations": "estimated", "desorption": {"log10_prefactor_per_second_at_400_C": 16.5, "log10_rate_constant_per_second": {"r²SCAN+rVV10": [11.5, 12.7, "at once"], "rev-vdW-DF2": [12.0, 13.0, "at once"], "optB88-vdW": [9.3, 11.0, 12.0], "HSE06-D3(BJ)": [10.6, 12.0, 12.8], "spread": [2.7, 2.0, null]}}}, "fastest_reaction_by_r²SCAN+rVV10_at_400_C": {"equation": "O–H* + MoCl₅ → O–MoCl₄* + HCl", "sort": "exchange of its Cl with the face's O–H", "lengths_at_its_top_Å": {"O–H, parting": 1.2, "H–Cl, forming": 1.57, "Mo–O, forming": 1.91}, "reaction_energy_with_the_by_product_in_the_gas_eV": {"r²SCAN+rVV10": -0.06, "rev-vdW-DF2": 0.02, "optB88-vdW": -0.22, "HSE06-D3(BJ)": -0.3, "spread": "0.32 eV"}, "desorption_barrier_of_the_by_product_eV": "The products lie under 0.1 eV higher apart than where the path ended, which may be a strained state.", "vibrations": "calculated and from the clean face and estimated", "log10_prefactor_per_second_at_400_C": 10.6, "notes_on_the_results": {"doubts": ["The search met a form of the layer that lies 0.50 eV below the one that it was given, and its energies count from that."]}}, "other_reactions": [{"equation": "O–[C₁₀H₂₃Si]* + MoCl₅ → O–MoCl₄* + [C₁₀H₂₃Si]Cl, where the inhibitor's group is in square brackets", "r²SCAN+rVV10": {"reaction_energy_with_the_by_product_in_the_gas_eV": 0.63}, "notes_on_the_results": {"doubts": ["The search met a form of the layer that lies 0.50 eV below the one that it was given, and its energies count from that."]}}], "notes_on_the_results": {"doubts": ["The search met a form of the layer that lies 0.50 eV below the one that it was given, and its energies count from that.", "The precursor binds less strongly here than on the full layer. That layer's pose was tried here too, less the missing molecule, and did worse than there."]}}}, "comparison": {"about": "These are calculated steps on ideal slabs, and no forecast of whether or where a film grows, even where the methods agree. A rule that we built on such steps called 22 of 50 published cases of selective deposition rightly (44%), where always saying “no selectivity” gets 25. What follows comes from the same states as the rates above. The precursor's uptake is how often an empty site gains it for at least a second. Where the bound molecule stays that long, every collision is assumed to count, less any that a calculated saddle before that state turns back. Otherwise it's the collisions times the chance of its likeliest reaction that leaves its central atom there. It has a range where a product can fall back or carry that atom off, or where the whole molecule, if it ignored its neighbours, would fill most sites but leaves within a second, as the further step that uses that state up takes a second or no time. Where r²SCAN+rVV10 has a by-product leave within that second, its calculated exit is the further step, and gives no range. By our own criterion the inhibitor stays where a lone molecule takes the layer's form within 100 s at 100 Pa, and then can't return to the gas within a second. A form that loses an H to a metal, or an acidic one to a bare metallic nitride's N or a metal's adsorbed O (whose hop to the metal is assumed), stays instead unless it's over 0.2 eV uphill in free energy, with that H adsorbed or gone as H₂ at 0.1 Pa, and always where we lack the H's energy. The layer is then taken to be complete, unless heat removes one of its molecules, or takes one over the top of a scission on a metal (other than a β hydrogen's), within a second, which may only thin it, and the precursor then has no rate. Nor has it where a form that wouldn't last crosses such a top, or loses one of two fragments other than H, sooner than it returns to the gas. Otherwise, where no form stays the surface is taken to be clean, though a few molecules may still break there, and where only another form does, whose layer wasn't calculated, the precursor has no rate. A layer is full by our own cut-off on what a further molecule gains, and a missing molecule's site is as it was before the inhibitor came. Further bonds, cross-links and reactions of a molecule's leftover ligands are left out, and only a few sorts of loss were searched. A form that has given off a by-product is assumed not to return, though on a hydroxylated oxide it might, by taking a neighbouring OH's proton.", "the_inhibitor's_fate": {"Mo(110)": {"note": "These leave out a possible way of decomposing, which wasn't searched.", "r²SCAN+rVV10": ["thins or decomposes", "thins or decomposes", "thins or decomposes"], "rev-vdW-DF2": ["thins or decomposes", "thins or decomposes", "thins or decomposes"], "optB88-vdW": ["thins or decomposes", "thins or decomposes", "thins or decomposes"]}, "SiO₂": {"r²SCAN+rVV10": ["stays", "stays", "stays"], "rev-vdW-DF2": ["stays", "stays", "is thinned by heat"], "optB88-vdW": ["stays", "stays", "stays"], "HSE06-D3(BJ)": ["stays", "stays", "stays"], "ωB97M-V": ["stays", "stays", "stays"]}}, "log10_of_the_precursor's_uptake_on_Mo(110)_over_that_on_SiO₂": {"without the inhibitor": {"r²SCAN+rVV10": [1.0, 1.8, 2.2], "rev-vdW-DF2": [2.0, 2.5, 2.8], "optB88-vdW": [0.0, 0.4, 1.0], "spread": [2.0, 2.1, 1.8]}}, "at_400_C": {"the inhibitor": "By r²SCAN+rVV10, on Mo(110) the inhibitor thins or decomposes, and on SiO₂ it stays. On Mo(110) heat breaks up a better-held molecule of the layer in very roughly 10^-7 s (C₁₂H₂₈NSi* → CH₂* + C₁₁H₂₆NSi*, +0.2 eV), though its fragments may rejoin. What that leaves can differ from the calculated gap. On SiO₂ the inhibitor's own barrier is rough, as its top is no saddle. On SiO₂ one more molecule would still lower the free energy, by up to 0.5 eV, so a real layer may be denser, and may block better.", "without the inhibitor": "By r²SCAN+rVV10, on Mo(110) the precursor binds by 6.8 eV and stays, and is assumed to be taken up at every collision, which is an upper limit, as any barrier on its way in is left out. On SiO₂ the precursor is taken up by reacting (O–H* + MoCl₅ → O–MoCl₄* + HCl), at about 10^2 s⁻¹. On SiO₂ that reaction may have an easier way than the one that is given, so the rate may be too low. Its calculated uptake is at least tenfold faster on Mo(110) by r²SCAN+rVV10 and rev-vdW-DF2, but within tenfold on the two by optB88-vdW. It's over 1 s⁻¹ on both by all 3 methods."}}, "run_times": {"about": "Measured hours of all the calculations that this pair draws on, most of which other records share. A card is a GPU.", "programs": ["dft", "dft", "PET-MAD-S 1.6.0", "dft-python", "simple-dftd3 1.7"], "r²SCAN+rVV10": {"core_hours": 3997.43}, "rev-vdW-DF2": {"core_hours": 295.44}, "optB88-vdW": {"core_hours": 296.56}, "HSE06-D3(BJ)": {"core_hours": 194.34, "card_hours": 0.07}, "ωB97M-V": {"core_hours": 313.88, "card_hours": 0.03}, "searches, and other runs": {"core_hours": 1139.36, "card_hours": 0.24}}}